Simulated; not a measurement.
{"formula": "TaRh3Zn2", "space_group": "P4/mmm", "property": "orbital make-up of the electronic states", "method": {"name": "r²SCAN, with Löwdin's projections of the states", "program": "our DFT code", "known_error": "In our tests on 61 crystals, our DFT code and VASP agreed within 0.05 eV on a centre and 1 point on a share nine times in ten, but another choice of orbitals often changes a share by 10 to 60% of itself, and typically moves a centre by 0.1 eV, or by 0.3 for an early metal's d and 0.7 for a metal's p."}, "notes": ["Our DFT code projects the states on free atoms' orbitals, made orthogonal by Löwdin's method, and our own script averages over energy, so counts and shares are approximate.", "A shell's centre is the mean energy of the middle 80% of its filled states, over all its element's atoms, and its marks are the means around their 10% and 90% points. Its count includes its share of the bonds, so a formally empty shell has one too.", "In our tests against measurement (in arXiv:1505.05245 and arXiv:2007.11150), r²SCAN put the d states of Zn and Cd 1.6 to 3.2 eV too high.", "Energies are from the Fermi level, and states are counted down to −12 eV, or −17 for Ta 5d and Zn 3d. A shell may have gaps between its marks, so its centre is a mean and needn't be a level. Weight in a distant band can pull a mark far out, and the centre too.", "Densities of states are of both spins, and are converged to about 5%, except beside narrow peaks and in dips. Those at the Fermi level are averaged over about 0.1 eV, so beside a steep edge they take in its tail.", "The rest of the states lies in shells that aren't named, such as most elements' outer s, or in no orbital, as between the atoms. Most metals' empty p shells aren't projected on, so their neighbours' counts and shares take in part of that weight.", "These states are calculated without spin–orbit coupling, which would split Ta 5d."], "caution": "The crystal's structure or ground state is in some doubt; see the notes after the results.", "values": {"filled_shells": {"Ta 5d": {"electrons_per_atom": 3.8, "centre_eV": -4.0, "lower_mark_eV": -6.0, "upper_mark_eV": -1.3}, "Rh 4d": {"electrons_per_atom": 8.5, "centre_eV": -3.02, "lower_mark_eV": -5.4, "upper_mark_eV": -1.2}, "Zn 3d": {"electrons_per_atom": 10.0, "centre_eV": -7.28, "lower_mark_eV": -7.6, "upper_mark_eV": -6.5}}, "states_at_the_fermi_level_per_eV_per_atom": 0.29, "mean_states_per_eV_per_atom_in_ranges_from_the_fermi_level": {"−1.5 to 0 eV": 0.59, "−0.3 to 0 eV": 0.32, "0 to 0.3 eV": 0.4, "0 to 1.5 eV": 0.67}, "shares_at_the_fermi_level_percent": {"Rh 4d": 56, "Ta 5d": 22, "Zn 3d": 1, "the rest": 21}, "states_at_the_fermi_level_per_eV_per_atom_of_its_element": {"Ta 5d": 0.39, "Rh 4d": 0.32, "Zn 3d": 0.006}}, "structure": {"cell": {"a": 3.136, "c": 8.734}, "sites": [["Ta", "1a", 0, 0, 0], ["Rh", "1d", 0.5, 0.5, 0.5], ["Rh", "2h", 0.5, 0.5, 0.1678], ["Zn", "2g", 0, 0, 0.3446]], "relaxed_in": "r²SCAN", "starting_structure": "a calculated one from the Alexandria database"}, "ground_state": {"method": "r²SCAN", "program": "our DFT code", "energy_above_hull_meV_per_atom": 77, "magnetic_order": "none"}, "notes_on_the_results": {"notes": ["Within 1.5 eV of the Fermi level the density of states, per eV and atom and averaged over about 0.1 eV, is highest (1.09) at the lower end of that range. Within 1.5 eV of the Fermi level it is lowest (0.27) at −0.05 eV.", "The remaining notes are on the crystal's structure and ground state.", "Another structure of this formula, one from Alexandria in space group Cmmm, lies 70 meV per atom below the crystal."]}, "run_times": {"this_property": ["Our DFT code, r²SCAN single point with density of states (6 atoms, 484 k-points, 3,528-point k-mesh for the density of states): 46 s on 4 vCPUs (Intel Xeon)."]}}